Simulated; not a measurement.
{"material": "amorphous SiO₂/largely crystalline HfO₂ with an oxide layer of 75% Lu and 25% Ge", "family": "dipole layers between amorphous silica and largely crystalline hafnia", "design": {"dopant": "Ge", "codopant": "Lu", "share": 75}, "added_cations_1e14_per_cm2": {"Ge": 1.81, "Lu": 5.44}, "method": "Learned potentials made this structure. NEP89 quenched the two films, and PET-MAD relaxed them, and then, with every mass set to 25 u, melted the middle of the stack at 5000 K, held it at 3200 K for 4.5 ps, cooled it to 1400 K in 9 ps and then to 100 K, and relaxed it. r²SCAN at 500 eV (PAW, Γ point, dipole correction) then relaxed it for up to 12 steps, towards 0.12 eV/Å. Atoms tagged 0 stayed where the potentials put them, and those tagged 2 moved as one body. The undoped stacks' and crystalline oxides' values were calculated beforehand in the DFT code, with the same PAW files. A threshold shift is the vacuum step of a blank, which is the same stack with a layer of HfO₂, less this stack's.", "check_against_measurements": "This method missed its check: for six elements, differences between mean shifts were 0.32 V off, where 0.25 was allowed and predicting no change gives 0.44. That supports a large change's direction, and not its size. The other quantities are unchecked. No measured shift was compared for Ge. No measured shift was compared for Lu.", "limits": "There is no silicon channel, gate metal or fixed charge, and the layer was put at the interface by hand. The potentials have no explicit long-range electrostatics. PET-MAD's energies favour large dipoles more than r²SCAN's do, so it probably exaggerates differences between layers. The slab's free faces can set its gap. The melt's height is fixed by an assumed volume for each oxide, which the added thickness mostly repeats.", "note": "This is one small glass. Its step scatters from glass to glass by 0.6 to 1.2 V, depending on the layer, so only the mean of many is a prediction. A state's shares are as the DFT code divides it among the atoms, and another division would give other shares.", "zero_of_the_shifts": "The blank only adds HfO₂ to HfO₂, which should shift nothing, yet its vacuum step lies 0.26 ± 0.05 V from that of the stack with no layer, for an unknown cause. So the zero of these shifts is unsure by about that much, and those from the blank were mostly more negative than the measured ones. This layer's mean shift is negative from the blank and positive from the stack with no layer, so the calculation doesn't show which way it moves a threshold.", "threshold_shift_of_all_cells_V": {"mean": -0.256, "standard_error": 0.082, "cells": 127, "mean_from_the_stack_with_no_layer": 0.015}, "r2SCAN": {"vacuum_step_hafnia_less_silica_eV": -0.737, "slab_gap_eV": 3.733, "highest_filled_state_shares": {"O": 0.93, "Si": 0.02, "Hf": 0.01, "Lu": 0.03, "Ge": 0.0}, "lowest_empty_state_shares": {"O": 0.4, "Si": 0.0, "Hf": 0.6, "Lu": 0.0, "Ge": 0.0}, "threshold_shift_V": -0.53, "largest_force_left_eV_per_angstrom": 0.097, "dopants": {"Ge": {"effective_coordination_number": 3.87, "oxygen_bond_angstrom": 1.762, "share_of_its_oxygens_on_Si": 0.25, "share_of_its_oxygens_on_Hf": 0.5}, "Lu": {"effective_coordination_number": 4.79, "oxygen_bond_angstrom": 2.213, "share_of_its_oxygens_on_Si": 0.26, "share_of_its_oxygens_on_Hf": 0.7}}, "Si_O_Si_bridges": 42, "oxygens_on_one_Si": 12, "O_O_bonds": 0}, "structure_from_the_learned_potentials": {"cell_angstrom": [10.5, 10.5, 29.0], "elements": "O O Si O O O O O O Si Si O Si Si Si O O O Si O O O Si O O O Si Si O O Si O O O Si O Si O O Si O O O O O Si O Si O Si Si O O Si Si Si O O O O O Si O O O O Si Si O O O O Hf O O Hf Hf O O Hf O O O Hf O O O O O O O O O Hf O O O Hf Hf O O Hf O Hf O O Hf O Hf O Hf O O O Hf O Hf Hf O O O O O Hf Hf O Hf Hf Hf Hf O O O O O O Hf O O O O Hf O O Lu O Lu O Lu Lu Ge O Lu O O O O O O O Ge Lu O O O", "tags": "011110111000001011111011111000010110111000100010011000110110111011010101211221211111222112112222112221111222212121111222221121121111112211222222111111111111111111111", "positions_angstrom": [[4.499, 5.243, 8.007], [2.111, 2.971, 9.634], [7.682, 6.366, 9.798], [5.709, 7.391, 19.543], [5.364, 6.579, 15.653], [5.368, 9.921, 7.837], [7.29, 9.153, 18.69], [1.294, 0.298, 9.819], [8.193, 5.749, 11.202], [0.792, 3.009, 8.658], [7.914, 2.068, 6.383], [8.447, 5.785, 8.517], [2.76, 0.124, 5.643], [0.438, 2.083, 5.873], [9.518, 2.541, 11.127], [2.792, 8.955, 5.23], [8.422, 1.716, 13.757], [7.912, 2.35, 11.127], [0.262, 4.96, 12.824], [9.575, 5.976, 13.325], [7.91, 10.28, 11.022], [0.823, 3.657, 5.488], [3.021, 5.481, 11.964], [8.029, 7.95, 9.815], [10.143, 9.049, 11.109], [5.769, 0.416, 15.242], [3.351, 2.952, 10.652], [3.788, 9.513, 8.03], [1.086, 4.467, 7.939], [6.609, 2.054, 5.378], [2.963, 7.455, 6.06], [6.108, 6.047, 9.798], [4.731, 3.863, 5.753], [6.056, 0.731, 12.522], [4.739, 5.24, 9.584], [4.02, 1.155, 5.224], [9.059, 8.342, 15.991], [10.26, 1.2, 11.708], [3.611, 9.583, 9.654], [8.201, 5.135, 7.06], [9.337, 1.757, 5.63], [6.716, 5.608, 6.491], [3.575, 1.394, 11.03], [8.079, 3.522, 7.087], [2.84, 0.066, 7.262], [6.01, 0.874, 8.253], [3.061, 3.813, 12.035], [5.057, 2.26, 5.911], [9.622, 5.495, 6.289], [6.907, 1.05, 11.21], [8.534, 8.838, 11.067], [3.342, 8.028, 7.537], [1.396, 0.926, 5.183], [5.08, 5.308, 6.478], [2.746, 0.08, 10.546], [8.177, 6.445, 12.671], [7.493, 1.018, 7.574], [6.029, 1.088, 9.834], [8.074, 8.058, 12.428], [1.676, 6.366, 6.077], [4.681, 3.677, 10.057], [5.937, 10.047, 18.802], [9.984, 2.834, 9.582], [4.261, 6.503, 5.68], [3.632, 5.973, 10.548], [6.888, 6.024, 13.585], [0.707, 5.04, 6.427], [0.528, 10.384, 11.228], [0.707, 1.94, 7.455], [10.088, 3.81, 11.938], [5.08, 1.998, 7.524], [5.224, 3.775, 15.37], [9.012, 4.772, 22.278], [5.098, 10.16, 20.152], [4.911, 2.352, 19.836], [3.76, 2.185, 23.384], [7.26, 2.186, 23.386], [8.308, 1.107, 16.276], [5.509, 6.134, 23.759], [10.435, 1.715, 19.951], [0.929, 4.337, 14.136], [1.782, 3.428, 16.406], [4.983, 9.575, 17.602], [8.547, 0.378, 18.092], [0.256, 8.908, 22.002], [9.013, 3.33, 23.808], [3.76, 8.907, 21.999], [3.931, 4.564, 18.183], [6.554, 1.016, 18.394], [3.764, 6.186, 21.8], [5.788, 4.884, 20.145], [9.057, 3.852, 15.674], [7.254, 8.906, 22.001], [9.005, 10.02, 22.285], [7.258, 6.188, 21.8], [9.006, 0.886, 23.758], [1.353, 7.417, 18.658], [0.486, 9.206, 18.922], [5.508, 10.024, 22.288], [7.264, 3.657, 21.992], [2.009, 3.327, 23.802], [0.255, 6.028, 19.636], [1.879, 2.399, 19.882], [1.984, 0.818, 16.141], [0.093, 1.022, 18.131], [0.26, 6.188, 21.799], [5.513, 4.774, 22.277], [5.509, 0.889, 23.765], [0.257, 7.431, 23.388], [8.611, 2.276, 19.457], [3.758, 7.432, 23.388], [0.382, 1.433, 15.202], [9.004, 8.576, 23.813], [3.989, 7.135, 17.818], [0.315, 5.118, 16.029], [1.906, 10.16, 20.162], [6.681, 3.07, 19.483], [0.258, 2.184, 23.382], [2.008, 6.132, 23.755], [3.762, 3.656, 21.99], [2.008, 0.885, 23.755], [0.256, 0.937, 21.799], [9.472, 10.315, 20.029], [7.618, 6.705, 19.728], [7.255, 7.431, 23.389], [7.25, 6.208, 17.792], [5.924, 7.739, 17.328], [2.008, 10.019, 22.283], [3.476, 1.023, 19.701], [4.13, 6.032, 19.504], [9.723, 6.835, 16.121], [8.903, 5.076, 20.145], [0.418, 4.732, 18.085], [9.44, 7.596, 19.633], [3.766, 0.937, 21.801], [2.008, 8.575, 23.811], [2.255, 3.663, 18.313], [2.047, 6.052, 15.768], [7.256, 0.937, 21.802], [0.26, 3.657, 21.988], [5.505, 8.578, 23.817], [2.012, 4.771, 22.277], [9.009, 6.134, 23.757], [5.511, 3.332, 23.803], [5.24, 1.966, 16.515], [2.129, 5.145, 20.09], [3.152, 4.027, 14.86], [9.381, 9.207, 14.695], [7.555, 10.349, 14.286], [2.53, 7.961, 16.589], [9.296, 2.135, 15.171], [1.741, 9.721, 17.461], [4.284, 0.038, 13.854], [3.938, 5.881, 13.276], [3.275, 1.655, 17.723], [6.619, 3.45, 17.596], [7.403, 8.395, 16.008], [5.198, 8.538, 13.472], [9.556, 9.185, 17.358], [3.391, 1.796, 14.941], [5.326, 6.916, 13.941], [6.948, 4.818, 16.047], [2.021, 10.043, 11.947], [2.814, 9.687, 15.193], [1.444, 5.834, 12.069]]}, "structure_after_r2SCAN": {"cell_angstrom": [10.5, 10.5, 29.0], "elements": "O O Si O O O O O O Si Si O Si Si Si O O O Si O O O Si O O O Si Si O O Si O O O Si O Si O O Si O O O O O Si O Si O Si Si O O Si Si Si O O O O O Si O O O O Si Si O O O O Hf O O Hf Hf O O Hf O O O Hf O O O O O O O O O Hf O O O Hf Hf O O Hf O Hf O O Hf O Hf O Hf O O O Hf O Hf Hf O O O O O Hf Hf O Hf Hf Hf Hf O O O O O O Hf O O O O Hf O O Lu O Lu O Lu Lu Ge O Lu O O O O O O O Ge Lu O O O", "tags": "011110111000001011111011111000010110111000100010011000110110111011010101211221211111222112112222112221111222212121111222221121121111112211222222111111111111111111111", "positions_angstrom": [[4.499, 5.243, 8.007], [2.117, 2.965, 9.61], [7.669, 6.379, 9.79], [5.523, 7.475, 19.55], [5.225, 6.666, 15.613], [5.368, 9.921, 7.837], [7.102, 9.218, 18.689], [1.273, 0.313, 9.796], [8.171, 5.772, 11.199], [0.792, 3.009, 8.658], [7.914, 2.068, 6.383], [8.447, 5.785, 8.517], [2.76, 0.124, 5.643], [0.438, 2.083, 5.873], [9.495, 2.558, 11.118], [2.792, 8.955, 5.23], [8.352, 1.702, 13.727], [7.889, 2.368, 11.1], [0.209, 4.99, 12.816], [9.514, 5.992, 13.331], [7.873, 10.299, 11.009], [0.823, 3.657, 5.488], [2.96, 5.512, 11.935], [8.002, 7.966, 9.799], [10.112, 9.074, 11.077], [5.64, 0.483, 15.217], [3.335, 2.97, 10.652], [3.788, 9.513, 8.03], [1.086, 4.467, 7.939], [6.609, 2.054, 5.378], [2.963, 7.455, 6.06], [6.094, 6.059, 9.79], [4.731, 3.863, 5.753], [6.005, 0.763, 12.496], [4.726, 5.25, 9.587], [4.02, 1.155, 5.224], [8.9, 8.394, 16.006], [10.245, 1.22, 11.69], [3.593, 9.6, 9.649], [8.201, 5.135, 7.06], [9.337, 1.757, 5.63], [6.716, 5.608, 6.491], [3.545, 1.41, 11.036], [8.079, 3.522, 7.087], [2.84, 0.066, 7.262], [6.01, 0.874, 8.253], [3.011, 3.848, 12.01], [5.057, 2.26, 5.911], [9.622, 5.495, 6.289], [6.879, 1.073, 11.204], [8.503, 8.86, 11.051], [3.342, 8.028, 7.537], [1.396, 0.926, 5.183], [5.08, 5.308, 6.478], [2.721, 0.1, 10.532], [8.123, 6.474, 12.666], [7.493, 1.018, 7.574], [6.005, 1.104, 9.823], [8.046, 8.082, 12.408], [1.676, 6.366, 6.077], [4.672, 3.69, 10.066], [5.745, 10.109, 18.794], [9.981, 2.844, 9.574], [4.261, 6.503, 5.68], [3.593, 5.986, 10.517], [6.805, 6.092, 13.553], [0.707, 5.04, 6.427], [0.502, 10.401, 11.206], [0.707, 1.94, 7.455], [10.051, 3.83, 11.928], [5.08, 1.998, 7.524], [5.137, 3.856, 15.362], [8.836, 4.874, 22.282], [4.92, 10.24, 20.149], [4.758, 2.434, 19.872], [3.584, 2.287, 23.387], [7.084, 2.288, 23.389], [8.155, 1.194, 16.28], [5.333, 6.236, 23.762], [10.254, 1.798, 19.947], [0.876, 4.388, 14.132], [1.649, 3.514, 16.418], [4.79, 9.627, 17.596], [8.36, 0.452, 18.093], [0.08, 9.01, 22.006], [8.837, 3.432, 23.811], [3.584, 9.01, 22.003], [3.771, 4.627, 18.205], [6.358, 1.077, 18.377], [3.588, 6.288, 21.804], [5.635, 4.981, 20.143], [8.94, 3.897, 15.627], [7.078, 9.008, 22.004], [8.828, 10.122, 22.289], [7.082, 6.29, 21.804], [8.829, 0.988, 23.762], [1.19, 7.509, 18.667], [0.322, 9.298, 18.92], [5.332, 10.126, 22.292], [7.088, 3.76, 21.996], [1.833, 3.429, 23.805], [0.072, 6.12, 19.63], [1.704, 2.484, 19.882], [1.868, 0.912, 16.152], [-0.089, 1.086, 18.142], [0.084, 6.29, 21.802], [5.336, 4.876, 22.28], [5.332, 0.991, 23.768], [0.081, 7.533, 23.392], [8.424, 2.331, 19.44], [3.582, 7.534, 23.392], [0.262, 1.498, 15.223], [8.828, 8.678, 23.816], [3.84, 7.171, 17.789], [0.171, 5.184, 16.019], [1.735, 10.258, 20.172], [6.513, 3.162, 19.498], [0.082, 2.286, 23.386], [1.832, 6.234, 23.758], [3.586, 3.758, 21.994], [1.832, 0.987, 23.759], [0.08, 1.039, 21.803], [9.304, 10.396, 20.029], [7.429, 6.789, 19.742], [7.078, 7.534, 23.393], [7.075, 6.293, 17.799], [5.767, 7.804, 17.312], [1.832, 10.121, 22.287], [3.308, 1.12, 19.705], [3.96, 6.117, 19.5], [9.503, 6.863, 16.133], [8.724, 5.152, 20.146], [0.247, 4.827, 18.073], [9.255, 7.672, 19.645], [3.59, 1.039, 21.805], [1.832, 8.677, 23.815], [2.086, 3.762, 18.333], [1.876, 6.152, 15.779], [7.079, 1.04, 21.806], [0.084, 3.759, 21.992], [5.329, 8.681, 23.821], [1.836, 4.873, 22.28], [8.832, 6.236, 23.76], [5.335, 3.434, 23.807], [5.117, 2.03, 16.51], [1.947, 5.234, 20.089], [3.056, 4.131, 14.907], [9.259, 9.234, 14.702], [7.421, 10.358, 14.263], [2.388, 8.059, 16.588], [9.168, 2.168, 15.157], [1.589, 9.824, 17.465], [4.158, 0.134, 13.834], [3.86, 5.957, 13.24], [3.137, 1.749, 17.733], [6.484, 3.525, 17.606], [7.244, 8.482, 15.996], [5.136, 8.621, 13.43], [9.38, 9.245, 17.37], [3.286, 1.897, 14.955], [5.249, 6.994, 13.902], [6.849, 4.882, 16.064], [1.992, 10.058, 11.926], [2.708, 9.789, 15.188], [1.379, 5.855, 12.026]]}, "run_times": ["melt and quench of 2 cells with the learned potential PET-MAD, 64 runs (165 atoms): 2,014 to 6,081 s each on 4 vCPUs (AMD EPYC, Intel Xeon).", "r²SCAN relaxation, 128 runs (165 atoms): 111 to 1,196 s each on 16 vCPUs (AMD EPYC, Intel Xeon).", "HSE06 single point, 4 runs (165 atoms): 721 to 975 s each on 16 vCPUs (AMD EPYC, Intel Xeon)."]}